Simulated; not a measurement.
{"formula": "TlTeF5", "space_group": "Pnma", "property": "band gap", "method": {"name": "HSE06, without phonons or spin–orbit coupling, but for the values that name the coupling", "program": "dft", "known_error": "In our tests on ten ionic halides to which it gave 4 to 6 eV, HSE06 was 1.1 to 2.6 eV narrower than the measured band gap."}, "notes": ["The change that spin–orbit coupling makes to the gap is from HSE06 made self-consistent with it.", "In our tests on five halides of Tl or Pb, HSE06's gap with the coupling was 0.4 to 1.0 eV narrower than the measured one.", "Coordinates of k are in the reciprocal axes of the conventional cell."], "structure": {"cell": {"a": 16.563, "b": 6.104, "c": 4.615}, "sites": [["Tl", "4c", 0.0596, 0.25, 0.1858], ["Te", "4c", 0.3336, 0.25, 0.0358], ["F", "4c", 0.4262, 0.25, 0.7856], ["F", "8d", 0.0965, 0.5147, 0.7086], ["F", "8d", 0.1991, 0.5294, 0.2464]], "relaxed_in": "r²SCAN+rVV10", "starting_structure": "a measured one from the Crystallography Open Database"}, "values": {"band_gap_eV": 5.78, "gap_type": "indirect", "valence_top_at": "Γ", "conduction_bottom_at": "zone-boundary point k = (0.5, 0, 0.5)", "least_direct_gap_eV": 6.13, "least_direct_gap_at": "zone-boundary point k = (0.5, 0, 0.5)", "band_gap_with_spin_orbit_eV": 5.64, "least_direct_gap_with_spin_orbit_eV": 5.99}, "ground_state": {"method": "r²SCAN+rVV10", "program": "dft", "energy_above_hull_meV_per_atom": 0, "band_gap_eV": 4.93, "band_gap_with_spin_orbit_eV": 4.78, "magnetic_order": "none"}, "notes_on_the_results": {"notes": ["The remaining notes are on the crystal's structure and ground state.", "Its volume ends 7% smaller than in the measured structure from which it began. The calculation leaves out thermal and zero-point expansion."]}, "run_times": {"this_property": ["HSE06 single point with band energies, 2 runs (28 atoms, 12 k-points): 50 s (bands at 1 k-point) and 60 s (bands at 10 k-points) on 16 vCPUs (AMD EPYC).", "HSE06+SOC single point with band energies (28 atoms, 12 k-points, bands at 1 k-point): 6.0 min on 8 vCPUs (AMD EPYC).", "Together these used 78 vCPU-minutes."]}}